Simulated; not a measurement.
{"formula": "ZnF2", "space_group": "P4_2/mnm", "property": "dielectric response", "method": {"name": "r²SCAN perturbation theory, at 0 K", "program": "dft", "known_error": "In our tests against measurements, in r²SCAN, electronic permittivities of main-group and closed-shell compounds were typically 4% too high (65 crystals), and static ones under 20 were 4% off (85, mostly measured at room temperature)."}, "notes": ["The indices and the reflectance, at normal incidence, hold well below the gap and above the vibrations, and the polarisability is by Clausius and Mossotti's relation. A single permittivity is a mean over directions, and the single index and the reflectance follow from the mean electronic permittivity. The principal indices are listed lowest first, and the birefringence is their spread.", "Tensors have x along a and y in the plane of a and b, and a Born tensor is that of the atom at its site's listed position, with a row for each direction of the field.", "The listed frequencies are harmonic, at Γ and transverse, with each degenerate set given once. Stability away from Γ wasn't calculated.", "The remaining notes are on the crystal's structure and ground state.", "The gap of a halide in r²SCAN is typically 25 to 35% too narrow, by our tests."], "structure": {"cell": {"a": 4.704, "c": 3.126}, "sites": [["Zn", "2a", 0, 0, 0], ["F", "4f", 0.3032, 0.3032, 0]], "relaxed_in": "r²SCAN", "starting_structure": "a measured one from the Crystallography Open Database"}, "values": {"static_permittivity": 7.53, "electronic_permittivity": 2.42, "ionic_permittivity": 5.11, "refractive_index": 1.55, "principal_refractive_indices": [1.544, 1.544, 1.576], "birefringence": 0.032, "reflectance_below_the_gap": 0.047, "electronic_polarisability_Å3_per_formula_unit": 2.65, "static_permittivity_tensor": [[8.1, 0, 0], [0, 8.1, 0], [0, 0, 6.4]], "electronic_permittivity_tensor": [[2.38, 0, 0], [0, 2.38, 0], [0, 0, 2.48]], "born_charges_e": [{"site": "Zn", "mean": 2.29, "tensor": [[2.23, 0.15, 0], [0.15, 2.23, 0], [0, 0, 2.42]]}, {"site": "F", "mean": -1.15, "tensor": [[-1.12, -0.4, 0], [-0.4, -1.12, 0], [0, 0, -1.21]]}], "infrared_active_frequencies_cm-1": [168, 246, 297, 388], "permittivity_that_each_adds": [2.87, 0.09, 1.31, 0.84], "other_optical_frequencies_cm-1": [59, 119, 248, 251, 343, 360, 521], "highest_polar_longitudinal_frequency_cm-1": 506}, "measured": ["The measured highest Raman-active phonon that isn't an LO mode is 522 cm⁻¹, at room temperature, by Raman scattering, on a single crystal (Porto et al., Physical Review, 1967).", "The measured refractive index is 1.529, for light polarised along c, on a powder (Swanson et al., NBS Circular 539, 1956).", "The measured refractive index is 1.502, for light polarised in the basal plane, on a powder (Swanson et al., NBS Circular 539, 1956).", "A measured frequency includes anharmonicity, which a harmonic one leaves out, and a mode that the measurement doesn't see can lie higher.", "An index that is measured with visible or near-infrared light lies above its long-wavelength limit, and the more so the nearer the light is to the gap.", "Measured: highest zone-centre phonon 522 cm⁻¹ (rutile, B2g Raman).", "Measured: highest zone-centre phonon 522 cm⁻¹ (rutile, single crystal, B2g, Raman).", "Measured: refractive index 1.497 (rutile, single crystal)."], "ground_state": {"method": "r²SCAN", "program": "dft", "energy_above_hull_meV_per_atom": 0, "magnetic_order": "none"}, "notes_on_the_results": {"notes": ["Of the 5.11 that the ions add to the mean permittivity, 2.87 comes from the vibration at 168 cm⁻¹ (kinetic energy 73% F and 27% Zn), 1.31 from that at 297 cm⁻¹ (63% F and 37% Zn) and 0.84 from that at 388 cm⁻¹ (88% F and 12% Zn). The polar vibrations' mean frequency, weighted by what each adds and taken over inverse squares, is 203 cm⁻¹.", "The lowest optical vibration's kinetic energy is 100% F, and the highest one's 100% F.", "The structure's symmetry forbids piezoelectricity."]}, "run_times": {"this_property": ["r²SCAN DFPT Γ-point phonons, permittivity and Born charges with their ground state (6 atoms, 128 k-points): 58 s on 4 vCPUs (Intel Xeon)."]}}